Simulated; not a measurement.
{"material": "amorphous Si₆₁B₂₁P₁₈ oxide", "family": "silicate glasses and oxynitrides", "design": {"base": "Si", "second": "P", "second_percent": 18, "third": "B", "third_percent": 21, "fourth": null, "fourth_percent": 0, "nitrogen": 0}, "nominal_atomic_percent": {"B": 7.04, "O": 66.5, "P": 6.03, "Si": 20.44}, "method": "The learned potential PET-MAD-S 1.6 cooled 6 melts of about 100 atoms (starting temperature 4300 to 4500 K) at 120 K/ps, with its pressure corrected to DFT's, to 45% of their starting temperature, and then to 300 K in a few ps. r²SCAN+rVV10 then relaxed each glass's atoms and volume at 0 K. Springs kept the hot anions from pairing. So fast a quench leaves more disorder than a real glass has, and the composition may really crystallise or unmix. VASP then calculated the cells in r²SCAN+rVV10 at one k-point, without spin. A cell counts as relaxed if no force is over 0.15 eV/Å. A learned potential proposes how the ions follow a strain or a field, and directions in which it slides are pinned. That can leave one cell's modulus a fifth too high. The moduli are Voigt's averages, an upper bound. Neighbours are counted within 1.32 times the cation's usual distance to its three nearest anions, and their means are over the cations. The mean bond length averages each kind of bond's median. The formation energy is from the elements' crystals and molecules, whose runs had their own cutoff and k-meshes, with no correction. The electrons' responses are plain r²SCAN's. The spectrum is of independent electrons on a finer mesh, with the empty bands raised by HSE06's shift. Tauc's line is fitted where α is 30,000 to 200,000 per cm, and no gap is given where it ends well below the cells' lowest transitions. The index is at 633 nm, from ε∞ in a finite field, with that spectrum's dispersion.", "check_against_measurements": {"summary": "Against measurements on dense films and bulk glasses of oxides and oxynitrides, this method's mean error, and its root-mean-square error in a change, were: density 1% low and 5% (45 cases); Young's modulus 18% low and 21% (29 cases); index 1% high and 3% (34 cases); dielectric constant κ 3% low and 37% (76 cases); Tauc gap 13% low and 23% (31 cases, and 1 with no value). Over amorphous materials of all sorts, they were 1% high and 2% for 50 bond lengths, and 1% high and 13% for 53 coordination numbers. No formation energy or thermal conductivity was compared.", "properties": {"density": {"bar": "met", "least_change_taken_as_resolved": "12%"}, "Young's modulus": {"bar": "missed, with an error in a change of 21% (23% among films), against a bar of 11% and 64% for predicting no change", "least_change_taken_as_resolved": "26%"}, "refractive index": {"bar": "missed, with an error in a change of 4.1% among films, against a bar of 3.5% and 19% for predicting no change", "least_change_taken_as_resolved": "7%"}, "dielectric constant κ": {"bar": "missed, with an error in a change of 37% (45% among films), against a bar of 15% and 90% for predicting no change", "least_change_taken_as_resolved": "45%"}, "Tauc gap": {"bar": "missed, with an error in a change of 23%, against a bar of 9% and 39% for predicting no change", "least_change_taken_as_resolved": "26%"}, "mean bond length": {"bar": "missed, with an error in a change of 2.7% among films, against a bar of 2% and 22% for predicting no change", "least_change_taken_as_resolved": "4%"}, "mean coordination number": {"bar": "missed, with an error in a change of 13% (15% among films), against a bar of 10% and 69% for predicting no change", "least_change_taken_as_resolved": "17%"}}}, "density_g_per_cm3": {"mean": 2.202, "standard_error": 0.025, "cells": 6}, "youngs_modulus_gpa": {"mean": 51.073, "standard_error": 2.052, "cells": 6}, "refractive_index": {"mean": 1.464, "standard_error": 0.001, "cells": 4}, "static_dielectric_constant": {"mean": 3.873, "standard_error": 0.043, "cells": 4}, "tauc_gap_ev": {"mean": 7.979, "standard_error": 0.113, "cells": 4}, "mean_coordination": {"mean": 3.826, "standard_error": 0.012, "cells": 6}, "mean_bond_length_angstrom": {"mean": 1.565, "standard_error": 0.002, "cells": 6}, "formation_energy_ev_per_atom": {"mean": -2.74, "standard_error": 0.007, "cells": 6}, "reuss_lower_bound_on_youngs_modulus_gpa": 41.177, "neighbours": {"B": {"O": {"number": 3.024, "median_distance_angstrom": 1.367}}, "O": {"B": {"number": 0.318, "median_distance_angstrom": 1.367}, "P": {"number": 0.361, "median_distance_angstrom": 1.554}, "Si": {"number": 1.248, "median_distance_angstrom": 1.618}}, "P": {"O": {"number": 4.0, "median_distance_angstrom": 1.554}}, "Si": {"O": {"number": 4.049, "median_distance_angstrom": 1.618}}}, "spectrum": {"note": "Near and below the gap it includes the defect states that so fast a quench leaves.", "photon_energy_ev": [7.0, 7.5, 8.0, 8.5, 9.0, 9.5, 10.0, 10.5, 11.0], "epsilon_2": [0.013, 0.024, 0.059, 0.104, 0.238, 0.543, 0.941, 1.393, 1.726]}, "notes_on_the_results": {"remarks": ["HSE06's highest filled and lowest empty levels at Γ, which may be a defect's, lie 6.45, 6.65, 3.74, 6.73 eV apart in the cells. It puts the six levels on each side of the gap 1.11 eV further apart, on average, than r²SCAN does.", "Tauc's line is fitted to the cells' mean r²SCAN spectrum of independent electrons, raised by that much, where α is 30,000 to 200,000 cm⁻¹. α first reaches 10,000 cm⁻¹ at 7.80 eV and 100,000 cm⁻¹ at 9.30 eV.", "The cells' own indices are 1.464, 1.463, 1.467, 1.462, and those cells' mean density is 2.170 g/cm³."]}, "run_times": ["melt and quench on the learned potential PET-MAD-S 1.6 (with VASP's single points, to correct its pressure), 6 runs (96 to 104 atoms): 6,676 to 11,226 s each on 4 vCPUs (AMD EPYC).", "r²SCAN+rVV10 relaxation in VASP, 6 runs (96 to 104 atoms): 308 to 882 s each on 16 vCPUs (AMD EPYC).", "r²SCAN response to a field in VASP, 4 runs (96 to 104 atoms): 1,134 to 1,656 s each on 16 vCPUs (AMD EPYC, Intel Xeon).", "r²SCAN response to a field in VASP (again, by damped steps, as the Born charges had missed their sum rule), 4 runs (96 to 104 atoms): 1,333 to 2,253 s each on 16 vCPUs (AMD EPYC, Intel Xeon).", "r²SCAN+rVV10 force constants in VASP, 4 runs (96 to 104 atoms): 379 to 780 s each on 16 vCPUs (AMD EPYC, Intel Xeon).", "r²SCAN+rVV10 elastic constants in VASP, 6 runs (96 to 104 atoms): 854 to 1,336 s each on 16 vCPUs (AMD EPYC).", "HSE06 levels in VASP, 4 runs (96 to 104 atoms): 135 to 201 s each on 16 vCPUs (AMD EPYC, Intel Xeon).", "r²SCAN optical spectrum in VASP, 4 runs (96 to 104 atoms): 516 to 748 s each on 16 vCPUs (AMD EPYC, Intel Xeon)."]}